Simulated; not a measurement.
{"formula": "Sc2Mn12GaGe11", "space_group": "P-6m2", "property": "Bader charges", "method": {"name": "r²SCAN, with Bader's analysis of the density", "program": "our DFT code", "known_error": "In our tests on over 100 crystals, our DFT code's and VASP's mean charges of an element differed by 0.01 e in the median, and by about 0.3 e at most, in perchlorates, where our DFT code's match a calculation with all the electrons."}, "notes": ["Sites are numbered by element in the order of the structure's list, and are given only where an element's atoms differ by 0.05 e or more.", "A Bader charge is not an oxidation state: in a salt it's usually smaller, and in an alloy it also counts how the atoms share the space.", "Our own script averages the atoms' charges, and gives any maximum of the density on a bond between two like atoms of a non-metal or metalloid to those atoms.", "Electrons between the atoms, as in an electride, count as an atom's unless the density has a maximum there.", "The remaining notes are on the crystal's structure and ground state.", "r²SCAN can give a metal moments that are too large, or that the real one lacks, and can choose the wrong order."], "structure": {"cell": {"a": 5.127, "c": 16.253}, "sites": [["Sc", "2g", 0, 0, 0.2505], ["Mn", "6n", 0.5, 0.5, 0.3758], ["Mn", "6n", 0.5005, 0.4995, 0.1269], ["Ga", "1c", "1/3", "2/3", 0], ["Ge", "1d", "1/3", "2/3", 0.5], ["Ge", "1e", "2/3", "1/3", 0], ["Ge", "1f", "2/3", "1/3", 0.5], ["Ge", "2g", 0, 0, 0.0812], ["Ge", "2g", 0, 0, 0.4196], ["Ge", "2h", "1/3", "2/3", 0.2512], ["Ge", "2i", "2/3", "1/3", 0.2515]], "relaxed_in": "r²SCAN", "starting_structure": "a calculated one from the Materials Project"}, "values": {"mean_charges_e": {"Sc": 1.56, "Mn": 0.25, "Ga": 0.01, "Ge": -0.56}, "charges_of_unlike_sites_e": {"Ge1": -0.27, "Ge2": -0.35, "Ge3": -0.27, "Ge4": -0.5, "Ge5": -0.47, "Ge6": -0.82, "Ge7": -0.82}, "mean_basin_volumes_Å3": {"Sc": 10.9, "Mn": 11.7, "Ga": 14.6, "Ge": 17.6}}, "ground_state": {"method": "r²SCAN", "program": "our DFT code", "energy_above_hull_meV_per_atom": 10, "magnetic_order": "ferrimagnetic"}, "run_times": {"this_property": ["Our DFT code, r²SCAN single point with Bader charges (26 atoms, 300 k-points, spin-polarised): 2.0 min on 16 vCPUs (Intel Xeon)."]}}